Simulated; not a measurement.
{"formula": "SrAu2ZnGa2", "space_group": "P-3m1", "property": "orbital make-up of the electronic states", "method": {"name": "r²SCAN, with Löwdin's projections of the states", "program": "our DFT code", "known_error": "In our tests on 61 crystals, our DFT code and VASP agreed within 0.05 eV on a centre and 1 point on a share nine times in ten, but another choice of orbitals often changes a share by 10 to 60% of itself, and typically moves a centre by 0.1 eV, or by 0.3 for an early metal's d and 0.7 for a metal's p."}, "notes": ["Our DFT code projects the states on free atoms' orbitals, made orthogonal by Löwdin's method, and our own script averages over energy, so counts and shares are approximate.", "A shell's centre is the mean energy of the middle 80% of its filled states, over all its element's atoms, and its marks are the means around their 10% and 90% points. Its count includes its share of the bonds, so a formally empty shell has one too.", "In our tests against measurement (in arXiv:1505.05245 and arXiv:2007.11150), r²SCAN put the d states of Zn and Cd 1.6 to 3.2 eV too high.", "Energies are from the Fermi level, and states are counted down to −12 eV, or −17 for Zn 3d, Ga 4s and Ga 4p. A shell may have gaps between its marks, so its centre is a mean and needn't be a level. Weight in a distant band can pull a mark far out, and the centre too.", "Densities of states are of both spins, and are converged to about 5%, except beside narrow peaks and in dips. Those at the Fermi level are averaged over about 0.1 eV, so beside a steep edge they take in its tail.", "The rest of the states lies in shells that aren't named, such as most elements' outer s, or in no orbital, as between the atoms. Most metals' empty p shells aren't projected on, so their neighbours' counts and shares take in part of that weight.", "The empty d shell of Sr is projected on for the shares, and not for the counts.", "The d shell of Sr is wide enough to take in part of the neighbours' states, so its weight at the Fermi level can be too high.", "These states are calculated without spin–orbit coupling, which would split Au 5d."], "structure": {"cell": {"a": 4.404, "c": 7.401}, "sites": [["Sr", "1a", 0, 0, 0], ["Au", "2d", "1/3", "2/3", 0.3231], ["Zn", "1b", 0, 0, 0.5], ["Ga", "2d", "1/3", "2/3", 0.7034]], "relaxed_in": "r²SCAN", "starting_structure": "a calculated one from the Alexandria database"}, "values": {"filled_shells": {"Au 5d": {"electrons_per_atom": 9.6, "centre_eV": -5.3, "lower_mark_eV": -6.7, "upper_mark_eV": -4.1}, "Zn 3d": {"electrons_per_atom": 10.0, "centre_eV": -7.82, "lower_mark_eV": -8.2, "upper_mark_eV": -7.1}, "Ga 4s": {"electrons_per_atom": 1.5, "centre_eV": -6.5, "lower_mark_eV": -9.3, "upper_mark_eV": -1.8}, "Ga 4p": {"electrons_per_atom": 2.8, "centre_eV": -3.11, "lower_mark_eV": -7.1, "upper_mark_eV": -0.5}}, "states_at_the_fermi_level_per_eV_per_atom": 0.31, "mean_states_per_eV_per_atom_in_ranges_from_the_fermi_level": {"−1.5 to 0 eV": 0.33, "−0.3 to 0 eV": 0.3, "0 to 0.3 eV": 0.33, "0 to 1.5 eV": 0.33}, "shares_at_the_fermi_level_percent": {"Ga 4p": 47, "Sr 4d": 24, "Au 5d": 8, "Ga 4s": 4, "the rest": 16}, "states_at_the_fermi_level_per_eV_per_atom_of_its_element": {"Sr 4d": 0.45, "Au 5d": 0.078, "Zn 3d": 0.008, "Ga 4s": 0.041, "Ga 4p": 0.43}}, "ground_state": {"method": "r²SCAN", "program": "our DFT code", "energy_above_hull_meV_per_atom": 62, "magnetic_order": "none"}, "notes_on_the_results": {"notes": ["Within 1.5 eV of the Fermi level the density of states, per eV and atom and averaged over about 0.1 eV, is highest (0.42) at the upper end of that range. Within 1.5 eV of the Fermi level it is lowest (0.27) at −0.25 eV."]}, "run_times": {"this_property": ["Our DFT code, r²SCAN single point with density of states, 2 runs (6 atoms, 405 k-points, 2,601-point k-mesh for the density of states): 10 to 13 s each on 16 vCPUs (AMD EPYC).", "Of these, the runs added for the analysis of the shells (methods run: r²SCAN) used 3.5 vCPU-minutes.", "Of these, the runs added for the analysis of the Fermi level (methods run: r²SCAN) used 2.7 vCPU-minutes.", "A calculation may also rest on runs that weren't added for it."]}}